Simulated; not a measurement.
{"formula": "Pb3SnTe4", "space_group": "P4/mmm", "property": "point defect", "of": {"defect": "Te vacancy", "site": ["Te", "1d", 0.5, 0.5, 0.5]}, "method": {"name": "DD-RSH-CAM supercell at one k-point, with the atoms held where r²SCAN+rVV10 left them after a search in PBEsol, and corrected for its size", "program": "VASP 6.6.1, with our DFT code for the band gap and the permittivities, and pydefect 0.10.1 for the correction", "known_error": "Seven anion vacancies' levels were 0.2 eV from measured ones on average."}, "notes": ["Those differ slightly, which adds to the error of any difference between the runs, and can by itself fail a check.", "The remaining notes are on the crystal's structure and ground state.", "Without spin–orbit coupling, the gap in r²SCAN+rVV10 of a compound of Pb, Bi or Po can be far wider than the real one, as it is in PbTe and Bi₂Te₃.", "With spin–orbit coupling a gap in r²SCAN+rVV10 is usually too narrow, so it needn't be nearer the real one than the gap without."], "caution": "Some of these results are doubtful; see the notes after them.", "values": {"host_band_gap_eV": 0.46, "stable_charges": [2, 0], "further_charges_may_be_stable": true, "transition_levels": [{"charges": "+2/0", "above_valence_band_eV": 0.25, "below_conduction_band_eV": 0.21}]}, "structure": {"cell": {"a": 4.563, "c": 12.904}, "sites": [["Pb", "1a", 0, 0, 0], ["Pb", "2h", 0.5, 0.5, 0.2508], ["Sn", "1b", 0, 0, 0.5], ["Te", "1c", 0.5, 0.5, 0], ["Te", "1d", 0.5, 0.5, 0.5], ["Te", "2g", 0, 0, 0.2534]], "relaxed_in": "r²SCAN+rVV10", "starting_structure": "a calculated one from the Materials Project"}, "ground_state": {"method": "r²SCAN+rVV10", "program": "our DFT code", "energy_above_hull_meV_per_atom": 5, "magnetic_order": "none"}, "notes_on_the_results": {"notes": ["Charges from +4 to 0 were calculated, in a supercell of 48 atoms whose images lie 10.2 Å apart. There, at one mean-value k-point, away from Γ, VASP relaxed 17 defect structures with PBEsol, and then, with r²SCAN+rVV10, the best at each charge that the defect held. A relaxation stops, often at its first step in the second functional, once it is predicted to gain under 4 meV more in the first or 8 meV in the second, and that gain is counted. One that runs out of steps may have up to 50 meV left. The size correction (after Kumagai and Oba) uses a static permittivity taken as over 200. In our DFT code's perturbation theory with r²SCAN a polar vibration is imaginary, at 43i cm⁻¹, perhaps only for want of k-points, and that vibration is taken as real and very soft. That functional gives this crystal a direct gap of only 0.54 eV, so the permittivity is a rough one, from a coarse k-mesh that avoids the points of high symmetry. Of three sites it is on the one that is lowest at a charge of +2, by 0.04 and 0.09 eV in PBEsol. Its other charges were started only there, and on another site its levels may differ.", "VASP then ran DD-RSH-CAM on three of the defect's structures and on the perfect cell, with the atoms held. Those are the states that were stable in r²SCAN or might become so, and the hybrid hasn't tested any other charge. The valence-band top is the perfect cell's highest level, moved by r²SCAN's step from its k-point to the true top, and the gap of 0.5 eV is DD-RSH-CAM's by our DFT code. Spin–orbit coupling is left out, and may narrow that gap by up to about 1 eV. DD-RSH-CAM's share of exact exchange falls from 100% at short range to 4% at long range, which is the inverse of the crystal's electronic permittivity, and is half way between at 0.4 Å.", "As the Fermi level rises through the gap, the defect's charge goes from +2 to 0. (+2/0) lies 0.25 eV above the valence-band top and 0.21 eV below the conduction-band bottom. It takes more than one electron at once, but there the charge +1 lies 0.04 eV higher, so near that a negative U isn't shown. No negative state was found to be stable in the gap.", "Counting from the valence-band top, the study from r²SCAN+rVV10's energies, in HSE06's gap of 0.6 eV, has (+2/0) at 0.28 eV. That puts (+2/0) 0.37 eV below HSE06's conduction-band bottom.", "At a charge of +2, its 2 nearest Pb (at first 3.22 Å away) move about 0.05 Å outwards, and its 4 nearest Sn (at first 3.23 Å away) move about 0.15 Å outwards. At a charge of 0, its 2 nearest Pb (at first 3.22 Å away) move by 0.1 to 0.6 Å inwards, and its 4 nearest Sn (at first 3.23 Å away) move by up to 0.2 Å outwards and 0.5 Å inwards.", "No run was made at a negative charge, since the search stops where PBEsol shows no level of the defect's own for more electrons, so such a state isn't ruled out. That near the valence-band top, and at so high a charge, (+2/0) may not lie in the gap at all, given the error of the correction for the cell's size."]}, "run_times": {"this_property": ["Our DFT code, r²SCAN DFPT permittivity and Born charges with their ground state (8 atoms, 128 k-points, 1,024-point k-mesh for the density and further k-points of its own for the field's response): 58 s on 16 vCPUs (AMD EPYC).", "Our DFT code, RPA@r²SCAN dielectric matrix at one q-point with its ground state (8 atoms, 4 k-points, 1,121 empty bands, 150 eV screening cutoff): 29 s on 16 vCPUs (AMD EPYC).", "Our DFT code, DD-RSH-CAM single point (8 atoms, 72 k-points): 66 s on 16 vCPUs (AMD EPYC).", "Our DFT code, DD-RSH-CAM's screened stand-in single point with band energies (8 atoms, 72 k-points, bands at 1 k-point): 79 s on 16 vCPUs (AMD EPYC).", "Our DFT code, r²SCAN single point, 2 runs (8 atoms): 5 s (32 k-points) and 6 s (128 k-points) on 4 vCPUs (AMD EPYC).", "Our DFT code, r²SCAN single point with band energies, 3 runs (8 atoms): from 7 s (100 k-points, bands at 4 k-points) to 12 s (147 k-points, bands at 4 k-points) on 4 vCPUs (AMD EPYC), summing to 31 s.", "Our DFT code, HSE06 single point with band energies (8 atoms, 72 k-points, bands at 1 k-point): 80 s on 16 vCPUs (AMD EPYC).", "Our DFT code, r²SCAN DFPT permittivity and Born charges with their ground state (8 atoms, 36 k-points): 11 min on 4 vCPUs (Intel Xeon Platinum 8259CL).", "Our DFT code, r²SCAN DFPT Γ-point phonons with their ground state (8 atoms, 36 k-points): 23 min on 4 vCPUs (Intel Xeon Platinum 8488C).", "pydefect, finite-size charge corrections, 20 runs: 2 to 4 s each on 4 vCPUs, summing to 52 s.", "Its runs, timed or not, include those on the perfect crystal, and the semilocal search for the defect's structures."]}}